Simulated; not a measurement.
{"formula": "TaN", "space_group": "P-62m", "property": "dilute substitutional solute", "of": {"solute": "Rh"}, "method": {"name": "r²SCAN supercell, relaxed in a fixed cell and corrected for its strain", "program": "dft", "known_error": "In pure non-magnetic metals, plain r²SCAN missed 22 measured heats of solution by 0.13 eV on average and up to 0.5, 32 changes of volume by 0.6 Å³ and up to 3.8, with transition metals' the worst, and 18 bindings with a vacancy by 0.07 eV and up to 0.2, and all three heats at saturation were 0.3 to 0.7 eV too high; no compound was checked."}, "notes": ["One atom of Rh took the place of one of Ta or N in a supercell of 72 atoms that repeats every 10.2 Å, and the atoms were relaxed in the fixed cell. Each of three unlike sites was calculated.", "No site between the atoms was calculated. Each relaxation kept its starting symmetry, so a lower form with less would have been missed. Zero-point motion and the entropy of vibrations are left out.", "An element's sites are numbered in the order in which the structure lists them.", "The values leave out spin–orbit coupling."], "structure": {"cell": {"a": 5.201, "c": 2.908}, "sites": [["Ta", "1a", 0, 0, 0], ["Ta", "2d", "1/3", "2/3", 0.5], ["N", "3f", 0.3923, 0, 0]], "relaxed_in": "r²SCAN", "starting_structure": "a measured one from the Crystallography Open Database"}, "values": {"replaces": "Ta", "site": ["Ta", "1a", 0, 0, 0], "heat_of_solution_from_its_element_eV": 2.4, "chemical_potential_of_the_replaced_atom_for_that_heat_from_its_element_eV": -1.69, "heat_of_solution_at_saturation_eV": 2.7, "change_of_volume_Å3_per_solute_atom": -0.2, "solute_moment_μB": 0.9}, "ground_state": {"method": "r²SCAN", "program": "dft", "energy_above_hull_meV_per_atom": 0, "magnetic_order": "none"}, "notes_on_the_results": {"notes": ["Its heat of solution on Ta1 is 2.40 eV, counted from fcc Rh (space group Fm-3m). That is for the growth of the host that favours the solute most, with a chemical potential, counted from the element at 0 K, of −1.69 eV for Ta, in equilibrium with N₂ gas at 1000 K and 1 bar. It would be 2.43 eV on Ta2 and 5.37 eV on N, in the growth that favours each. At saturation the heat on Ta1 is 2.70 eV, with chemical potentials, counted from the elements at 0 K, of −0.30 eV for Rh and −1.69 eV for Ta, in equilibrium with N₂ gas at 1000 K and 1 bar and solid TaRh₃ from the Materials Project. The higher that is, the less dissolves.", "Relaxing moves the nearest atoms: 3 N by 0.06 Å outwards on average. By the cell's stress and the host's bulk modulus, each atom of Rh would hardly change the crystal's volume, by −0.2 Å³. The Rh has a moment of 0.89 μB. A real solute's may fluctuate or be screened, which this calculation can't show, and its size and heat depend on it.", "The whole cell has a net moment of 2.4 μB."]}, "run_times": {"this_property": ["Choice of a supercell: 3 s on 16 vCPUs (Intel Xeon).", "r²SCAN single point, 3 runs (6 atoms, 2,592 k-points): 24 to 29 s each on 4 vCPUs (AMD EPYC), summing to 80 s.", "r²SCAN single point, 6 runs (72 atoms): from 73 s (3×3×3 k-mesh, spin-polarised) to 6.6 min (6×6×6 k-mesh, spin-polarised) on 16 vCPUs (AMD EPYC), summing to 17 min.", "r²SCAN relaxation in a fixed cell, 7 runs (72 atoms, 3×3×3 k-mesh): from 37 s (4 steps) to 1.9 min (10 steps) on 16 vCPUs, summing to 8.1 min.", "Together these used 6.9 vCPU-hours.", "Its runs, timed or not, include those on the perfect crystal, but not any shared ones behind its elements' energies and its competing phases."]}}